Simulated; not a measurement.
{"formula": "PdC6N4H8Cl2", "space_group": "P-1", "property": "relaxed structure and formation energy", "method": {"name": "r²SCAN+rVV10", "program": "dft", "known_error": "On molecular and organic crystals with hydrogen in our tests, none with a Hubbard U, it put 14 formation energies 0.1 eV per atom below their measured enthalpies, and made volumes 5% too small, on average. Its competing phases and elements may have used any of our builds. Put on one zero, their energies agreed within 0.13 meV per atom in nine of ten, but about one magnetic run in fifty ended in another state."}, "notes": ["The hull is built from a list of measured and predicted phases of these elements, in the same method. Most of those were relaxed by a learned potential and then loosely by DFT, which in a few left the potential's cell as it was.", "In our tests the cohesive energies of 22 transition metals missed by 0.4 eV per atom on average, and a compound carries its elements' errors in proportion.", "The formation energy leaves out zero-point energy, which matters with so much hydrogen, and in our tests those of compounds rich in N–H bonds lay 0.06 to 0.19 eV per atom below their measured enthalpies.", "The cohesive energy is relative to free atoms, and not to free molecules.", "An organic compound can lie far above the hull and still keep, since its bonds change only over high barriers.", "A label such as C1 counts that element's sites, in the structure's order.", "The formation energy is relative to fcc Pd (ferromagnetic in r²SCAN+rVV10, unlike the real metal; the moments lower that metal by about 10 meV per Pd atom), graphite, N₂ molecules, H₂ molecules and Cl₂ molecules.", "Our list of phases has no other structure of this formula, so none was compared.", "In a crystal of molecules, the gap in r²SCAN+rVV10 was typically 35 to 45% narrower than by G₀W₀ in our tests."], "caution": "Some of these results are doubtful; see the notes after them.", "structure": {"cell": {"a": 3.798, "b": 7.124, "c": 8.642, "alpha": 93.48, "beta": 101.39, "gamma": 91.6}, "sites": [["Pd", "1a", 0, 0, 0], ["C", "2i", 0.2908, 0.7707, 0.5873], ["C", "2i", 0.388, 0.6131, 0.6692], ["C", "2i", 0.4681, 0.9223, 0.6842], ["N", "2i", 0.3381, 0.1393, 0.1835], ["N", "2i", 0.3916, 0.3273, 0.1948], ["H", "2i", 0.1185, 0.776, 0.4726], ["H", "2i", 0.2694, 0.4031, 0.1048], ["H", "2i", 0.3197, 0.4653, 0.6432], ["H", "2i", 0.4659, 0.0707, 0.6679], ["Cl", "2i", 0.0294, 0.7303, 0.1386]], "relaxed_in": "r²SCAN+rVV10", "before_relaxation": {"source": "a measured one from the Crystallography Open Database", "space_group": "P-1", "cell": {"a": 4.063, "b": 7.233, "c": 8.366, "alpha": 93.8, "beta": 99.07, "gamma": 91.6}, "sites": [["Pd", "1a", 0, 0, 0], ["C", "2i", 0.3016, 0.7643, 0.6025], ["C", "2i", 0.4022, 0.6125, 0.6851], ["C", "2i", 0.474, 0.9152, 0.694], ["N", "2i", 0.3314, 0.1404, 0.176], ["N", "2i", 0.3797, 0.3261, 0.184], ["H", "2i", 0.1481, 0.7661, 0.5044], ["H", "2i", 0.2801, 0.3981, 0.112], ["H", "2i", 0.3302, 0.4872, 0.6549], ["H", "2i", 0.4485, 0.0308, 0.6695], ["Cl", "2i", 0.0681, 0.7353, 0.1394]]}}, "values": {"formation_energy_eV_per_atom": -0.14, "energy_above_hull_meV_per_atom": 268, "cohesive_energy_eV_per_atom": 4.48, "band_gap_eV": 2.3, "gap_is_direct": false, "least_direct_gap_eV": 2.31, "density_g_per_cm3": 2.28, "volume_Å3_per_atom": 10.89, "magnetic_order": "none", "dimensions_of_bonding": 0, "is_polar": false, "nearest_neighbours_Å": {"N–H": 1.02, "C–H": 1.08, "C–N": 1.34, "Pd–N": 2.02, "Pd–Cl": 2.32}, "neighbours": {"Pd": "2 N at 2.02 Å (180° apart) and 2 Cl at 2.32 Å [PdN₂Cl₂ square]", "C1": "1 H at 1.08 Å and 2 C at 1.38 and 1.40 Å (C–C–C 105°)", "C2 and C3": "1 H at 1.08 Å, 1 N at 1.34 Å and 1 C at 1.38 to 1.40 Å (N–C–C 107 to 110°)", "N1": "1 C at 1.34 Å, 1 N at 1.34 Å (C–N–N 106°) and 1 Pd at 2.02 Å", "N2": "1 H at 1.02 Å, 1 C at 1.34 Å and 1 N at 1.34 Å (C–N–N 111°)", "H1, H3 and H4": "1 C at 1.08 Å", "H2": "1 N at 1.02 Å, facing 1 Cl at 2.32 Å (N–H···Cl 124°)", "Cl": "1 Pd at 2.32 Å"}, "shortest_distances_of_other_pairs_Å": {"Pd–Pd": 3.8}, "lowest_mixture_of_other_formulas": [{"formula": "NH4Cl", "space_group": "P-43m", "share_of_atoms": 0.571, "formation_energy_eV_per_atom": -0.706, "structure_is_from": "the Materials Project"}, {"formula": "C", "share_of_atoms": 0.286}, {"formula": "N2", "space_group": "P4_2/mnm", "share_of_atoms": 0.095, "formation_energy_eV_per_atom": -0.047, "structure_is_from": "the Materials Project"}, {"formula": "Pd", "share_of_atoms": 0.048}], "energy_above_that_mixture_meV_per_atom": 268}, "measured": ["Measured at 100 K: a = 4.063 Å, b = 7.233 Å, c = 8.366 Å, α = 93.80°, β = 99.07° and γ = 91.60° (Adams et al., Dalton Transactions, 2010; COD 7024632). The relaxed volume is 5.6% smaller. In the measured cell, the relaxed fractional coordinates put every atom but H within 0.16 Å of its measured place, and every H within 0.30 Å. A measured place of H is often rough, above all where it was found with X-rays, which hardly see H and put it too near the atom that it is bonded to.", "Measured: volume 11.53 Å³/atom (100 K, diffraction)."], "notes_on_the_results": {"notes": ["DFT reaches this structure both by itself and after a learned potential has taken the relaxation's first steps. No distortion of lower symmetry was looked for, except any that an order of spins or orbitals brings, so the crystal may be unstable against one.", "Its volume ends 6% smaller and its cell's a ends 7% shorter than in the measured structure from which it began. The calculation leaves out thermal and zero-point expansion.", "The strongest bonds, judged by their lengths, form separate PdC₆N₄H₈Cl₂ groups, and the shortest contact between those is H–H at 2.39 Å. Between atoms other than H it is N–Cl at 3.24 Å.", "No moments survive from a start with parallel spins.", "The band gap is indirect, from the zone-boundary point k = (0.5, 0, 0) to the zone-boundary point k = (0, 0.5, −0.5). The least direct gap lies at the zone-boundary point k = (0, 0.5, −0.5). Here k is in the reciprocal axes of the conventional cell."]}, "run_times": {"relaxation_and_ground_state": ["The learned potential PET-MAD, first guess at the structure, which DFT may not use (21 atoms): 27 s on 4 vCPUs (AMD EPYC).", "r²SCAN+rVV10 single point, 2 runs (21 atoms, spin-polarised): 7 s (48 k-points) and 9 s (40 k-points) on 16 vCPUs (AMD EPYC).", "r²SCAN+rVV10 relaxation, 5 runs (21 atoms): from 7 s (48 k-points, 2 steps) to 34 s (40 k-points, 21 steps) on 16 vCPUs (AMD EPYC), summing to 83 s.", "r²SCAN+rVV10 single point with band energies, 3 runs (21 atoms, 48 k-points): from 7 s (bands at 38 k-points) to 8 s (bands at 151 k-points) on 16 vCPUs (AMD EPYC), summing to 22 s.", "Together these used 34 vCPU-minutes."]}}